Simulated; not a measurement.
{"formula": "EuBr2", "space_group": "P-3m1", "property": "magnetic ground state among collinear orders", "method": {"name": "r²SCAN+rVV10", "program": "dft", "known_error": "On compounds whose moments are Eu's in our tests, it told rightly whether a magnet has a net moment or is an antiferromagnet in 40 of 65, gave a net moment to 25 of the 51 antiferromagnets, and gave moments to all 6 that have no magnetic order. Its competing phases and elements may have used any of our builds. Put on one zero, their energies agreed within 0.13 meV per atom in nine of ten, but about one magnetic run in fifty ended in another state."}, "notes": ["The moments are spins alone, and a site's is that within a sphere whose radius is about 0.4 of its atom's shortest bond.", "r²SCAN can make the volume of a compound of divalent Eu 5% too small.", "Going by its formulas, the lowest mixture of competing phases holds more trivalent Eu than the crystal does. r²SCAN binds that ion too weakly, and so puts the crystal too low against that mixture, by up to about 40 meV per atom.", "r²SCAN puts europium's filled 4f states too high, so the real gap may be much wider than r²SCAN's."], "caution": "Some of these results are doubtful; see the notes after them.", "structure": {"cell": {"a": 4.444, "c": 6.197}, "sites": [["Eu", "1a", 0, 0, 0], ["Br", "2d", "1/3", "2/3", 0.2563]], "relaxed_in": "r²SCAN+rVV10", "starting_structure": "a calculated one from the Open Quantum Materials Database"}, "values": {"magnetic_order": "ferromagnetic", "kind_of_order_is_decided_in_this_method": false, "net_moment_μB_per_formula_unit": 7.0, "magnetisation_T": 0.77, "site_moments_μB": {"Eu": 6.89}, "list_of_orders": [{"order": "parallel spins", "energy_meV_per_magnetic_atom": 0}, {"order": "spins opposed in none of the Eu–Eu pairs at 4.44 Å and all at 6.20 Å", "energy_meV_per_magnetic_atom": 0.0}, {"order": "spins opposed in 1/3 of the Eu–Eu pairs at 4.44 Å and none at 6.20 Å", "energy_meV_per_magnetic_atom": 2.6}, {"order": "spins opposed in 2/3 of the Eu–Eu pairs at 4.44 Å and all at 6.20 Å", "energy_meV_per_magnetic_atom": 4.9}]}, "ground_state": {"method": "r²SCAN+rVV10", "program": "dft", "energy_above_hull_meV_per_atom": 64}, "notes_on_the_results": {"notes": ["By their coarse meshes of k-points, the list's energies can be several meV off.", "The crystal lies 64 meV per atom above another structure of this formula, one from the Materials Project in space group P4/n.", "The magnetic order is undecided, since the lowest states are too close to rank with confidence. One of them has opposed spins and no net moment, and the values are for another.", "This is the lowest state found from five collinear starts. The list's distances and energies, per Eu, are from rougher runs with fewer k-points, on the structure relaxed from parallel spins. With the two compared states relaxed and with the full k-points, the best other state lies within 0.1 meV per Eu of it. The gap depends on the order: in r²SCAN+rVV10 and on the same k-points, another state, with opposed spins and no net moment, has a gap that is 0.14 eV wider. The list leaves out further states, from +4.9 up."]}}